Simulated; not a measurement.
{"formula": "AgCuVO4", "space_group": "I-4", "property": "Bader charges", "method": {"name": "r²SCAN+U (U = 3 eV on Cu and 1 eV on V), with Bader's analysis of the density", "program": "our DFT code", "known_error": "In our tests on over 100 crystals, our DFT code's and VASP's mean charges of an element differed by 0.01 e in the median, and by about 0.3 e at most, in perchlorates, where our DFT code's match a calculation with all the electrons."}, "notes": ["A Bader charge is not an oxidation state: in a salt it's usually smaller, and in an alloy it also counts how the atoms share the space.", "Our own script averages the atoms' charges, and gives any maximum of the density on a bond between two like atoms of a non-metal or metalloid to those atoms.", "The remaining notes are on the crystal's structure and ground state.", "In our tests on ten oxides and oxychlorides of divalent Cu, the gap in r²SCAN with a U missed measured ones by 0.4 eV on average, and was from 1.0 too narrow to 0.4 too wide.", "r²SCAN+U can choose the wrong magnetic order, or give one to a crystal that really has none.", "Where Cu is beyond divalent, the gap and the moments can be false: r²SCAN with a U gave both to LaCuO₃, whose films are paramagnetic metals (Wang et al., arXiv:2504.07369, 2025)."], "caution": "The crystal's structure or ground state is in some doubt; see the notes after the results.", "values": {"mean_charges_e": {"Ag": 0.73, "Cu": 1.23, "V": 2.26, "O": -1.05}, "mean_basin_volumes_Å3": {"Ag": 19.1, "Cu": 10.9, "V": 7.2, "O": 14.7}}, "structure": {"cell": {"a": 5.582, "c": 6.273}, "sites": [["Ag", "2a", 0, 0, 0], ["Cu", "2b", 0, 0, 0.5], ["V", "2c", 0, 0.5, 0.25], ["O", "8g", 0.1479, 0.2945, 0.4069]], "relaxed_in": "r²SCAN+U (U = 3 eV on Cu and 1 eV on V)", "starting_structure": "a calculated one from the Alexandria database"}, "ground_state": {"method": "r²SCAN+U", "program": "our DFT code", "energy_above_hull_meV_per_atom": 62, "magnetic_order": "antiferromagnetic"}, "notes_on_the_results": {"notes": ["The remaining notes are on the crystal's structure and ground state.", "Another structure of this formula, one from the Materials Project in space group Pnma, lies 53 meV per atom below the crystal."]}, "run_times": {"this_property": ["Our DFT code, r²SCAN+U single point with Bader charges (14 atoms, 192 k-points, spin-polarised): 21 s on 16 vCPUs (AMD EPYC)."]}}